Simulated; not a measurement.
{"formula": "C9H14N3O10S3Tb", "space_group": "P-1", "property": "refractive index and optical absorption", "method": {"name": "r²SCAN+rVV10 by independent particles, moved to HSE06's gap, without excitons, local fields, phonons or spin–orbit coupling", "program": "our DFT code", "known_error": "We have no test with 4f electrons held in the core, and in our tests on 54 other crystals with direct gaps over 1.2 eV, it missed the refractive index measured below the gap by 3% on average."}, "notes": ["Coordinates of k are in the reciprocal axes of the conventional cell.", "The remaining notes are on the crystal's structure and ground state.", "Tb is calculated as trivalent, with its 4f electrons held in the core, so their moment and levels are left out. Its PAW file is pslibrary's, regenerated with an added f projector that was set by agreement with VASP.", "Tb's filled 4f level can really lie above the anions' bands, and narrow the gap greatly.", "The gap in r²SCAN+rVV10 is usually too narrow, unless a real 4f level lies inside it."], "structure": {"cell": {"a": 8.25, "b": 8.846, "c": 11.478, "alpha": 100.05, "beta": 98.95, "gamma": 95.6}, "sites": [["N", "2i", 0.1167, 0.0453, 0.3201], ["N", "2i", 0.1125, 0.8892, 0.5888], ["N", "2i", 0.1235, 0.1394, 0.7074], ["H", "2i", -0.0028, 0.4266, 0.7307], ["H", "2i", 0.005, 0.7966, 0.9741], ["H", "2i", 0.0703, 0.2498, 0.16], ["H", "2i", 0.0793, 0.5103, 0.1378], ["H", "2i", 0.2166, 0.7396, 0.4975], ["H", "2i", 0.2034, 0.0868, 0.096], ["H", "2i", 0.2187, 0.8365, 0.8728], ["H", "2i", 0.3651, 0.2099, 0.4308], ["H", "2i", 0.3325, -0.0068, 0.038], ["H", "2i", 0.3423, 0.6518, 0.5582], ["H", "2i", 0.3569, 0.3284, 0.6777], ["H", "2i", 0.3701, 0.956, 0.8586], ["H", "2i", 0.4108, 0.4064, 0.4987], ["H", "2i", 0.436, 0.7016, 0.3311], ["Tb", "2i", 0.4731, 0.3293, 0.0838], ["C", "2i", -0.0062, 0.4052, 0.8212], ["C", "2i", 0.0292, 0.9059, 0.2771], ["C", "2i", 0.0387, 0.1434, 0.3862], ["C", "2i", 0.1686, 0.435, 0.8938], ["C", "2i", 0.189, 0.0302, 0.6409], ["C", "2i", 0.334, 0.3256, 0.4236], ["C", "2i", 0.3776, 0.3585, 0.3074], ["C", "2i", 0.4524, 0.2556, 0.7], ["C", "2i", 0.485, 0.2701, 0.8341], ["O", "2i", 0.0074, 0.8296, 0.8978], ["O", "2i", 0.2132, 0.3508, 0.9674], ["O", "2i", 0.2539, 0.5509, 0.8743], ["O", "2i", 0.27, 0.3634, 0.218], ["O", "2i", 0.2902, 0.6625, 0.4782], ["O", "2i", 0.3206, 0.0877, 0.092], ["O", "2i", 0.3399, 0.8608, 0.887], ["O", "2i", 0.4624, 0.5951, 0.1036], ["O", "2i", 0.4594, 0.1592, 0.8858], ["O", "2i", 0.4697, 0.6265, 0.6994], ["S", "2i", 0.1244, 0.3344, 0.4447], ["S", "2i", 0.129, 0.7774, 0.1881], ["S", "2i", 0.3916, 0.062, 0.6176]], "relaxed_in": "r²SCAN+rVV10", "starting_structure": "a measured one from the Crystallography Open Database"}, "values": {"refractive_index_at_long_wavelengths": 1.77, "electronic_permittivity": 3.14, "refractive_index_at_589_nm": 1.81, "refractive_index_at_589_nm_by_polarisation": {"at 33° from c": 1.66, "at 45° from a": 1.84, "at 47° from b": 1.93}, "birefringence_at_long_wavelengths": 0.233, "birefringence_at_589_nm": 0.266, "abbe_number": 26, "onset_of_direct_absorption_at_1_per_μm_eV": 4.5, "onset_above_band_gap_eV": 0.02, "onset_of_direct_absorption_at_10_per_μm_eV": 4.51, "direct_absorption_at_589_nm_per_μm": 0, "efficiency_of_an_ideal_solar_cell_0.5_μm_thick_by_direct_absorption_percent": 0.0}, "ground_state": {"method": "r²SCAN+rVV10", "program": "our DFT code", "energy_above_hull_meV_per_atom": 143, "magnetic_order_without_4f_moments": "none"}, "notes_on_the_results": {"notes": ["Every transition is moved up by 0.85 eV, which makes the least direct gap 4.50 eV, as in HSE06. The band gap in HSE06 is 4.48 eV, and without phonons nothing is absorbed between the two.", "The transition across r²SCAN+rVV10's least direct gap, at the zone-boundary point k = (0, 0.5, −0.5), is weak: its Kane energy 2|p|²/m is 0.57 eV, as a mean over polarisations. The first transition at that point whose mean Kane energy is 1 eV or more lies 0.36 eV higher. But absorption is strong just above that gap, so the transition across the least direct gap doesn't describe the edge.", "Some polarisation reaches 1 per μm at 4.50 eV, and at 4.63 eV all of them do, a spread of 0.13 eV. The first polarisation lies at 39° from b and the last at 41° from b, 72° apart.", "Up to 11 eV, the mean ε₂, smoothed by 0.1 eV, has peaks of 5.3 at 4.9 eV, 3.3 at 7.8 eV and 3.3 at 9.7 eV.", "Local fields would lower the index and the absorption most for light polarised perpendicular to its chains. The 4f electrons of Tb are held in the core, so every transition from or to them is missing, and the real crystal can absorb light below these onsets.", "The onsets share the error of HSE06's gap. In our tests on crystals other than halides to which it gave 4 to 6 eV, HSE06 missed 14 measured band gaps by 0.4 eV on average, nearly always too narrow, and 28 edges of absorption by as much, either way.", "The remaining notes are on the crystal's structure and ground state.", "Its volume ends 6% smaller than in the measured structure from which it began. The calculation leaves out thermal and zero-point expansion."]}, "run_times": {"this_property": ["Our DFT code, HSE06 single point with band energies (80 atoms, 8 k-points, bands at 4 k-points): 6.9 min on 32 vCPUs (AMD EPYC).", "Our DFT code, r²SCAN+rVV10 single point with independent-particle optics (80 atoms, 30 k-points, 358 bands, k·p interpolation between the k-points): 92 s on 16 vCPUs (AMD EPYC).", "Our DFT code, r²SCAN+rVV10 single point with independent-particle optics (80 atoms, 30 k-points, 1 k-point for the optics, 131 empty bands): 70 s on 16 vCPUs (AMD EPYC).", "Together these used 4.4 vCPU-hours."]}}